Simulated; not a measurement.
{"series": "SiBr2Cl* → SiBr2* + Cl*, on the clean faces of conductors", "what_changes": "the face", "about": "These values are gathered from the members' own records, and the series may have further members that aren't given here. A pair of members is compared in the methods that have both. The methods disagree on it if two put it in opposite orders, each by more than any stated margin, and it's otherwise too close to tell if one is within that margin. Signs are counted likewise. A percentage is null where the mean size is within the margin. Agreement between methods doesn't show that they're right.", "quantities": [{"quantity": "the reaction's energy, in eV", "methods_and_checks": ["Plane-wave PAW DFT. rev-vdW-DF2 made the structures and vibrations, from starts that learned potentials proposed, and r²SCAN+rVV10, optB88-vdW and RPBE are single points on those structures. optB88-vdW is close kin to rev-vdW-DF2, so their agreement shows little, and RPBE has no dispersion, so it binds large fragments too weakly. A star marks what is adsorbed. Each fragment is alone in its cell on a clean face, where a film that grows is crowded and rough. Energies are electronic, with no zero-point energy unless they say so. Against 9 binding energies of H, O and small molecules on Ru, Rh and Ir, derived from measurements, the mean absolute error was 0.33 eV (29% of the mean size) in rev-vdW-DF2, 0.49 (43%) in r²SCAN+rVV10, 0.33 (29%) in optB88-vdW and 0.29 (25%) in RPBE. In rev-vdW-DF2, all of them were too strong. RPBE's error is mostly that of NH₃ and two alkanes, which it binds too weakly or not at all. In rev-vdW-DF2, 7 differences between them of over 0.2 eV (0.61 on average) were 25% off, and 100% had the right sign. So rev-vdW-DF2 missed our pass mark (0.2 eV and 25%, with differences under 50% off and 85% right in sign). Trends between faces are barely tested. No measured case had a halogen, a precursor or a large ligand, or was on Mo or a compound."], "members": [{"member": "C49-TiSi₂(021)", "rev-vdW-DF2": -0.66, "r²SCAN+rVV10": -0.71, "optB88-vdW": -0.55, "RPBE": -0.54}, {"member": "C54-TiSi₂(111)", "rev-vdW-DF2": 0.07, "r²SCAN+rVV10": 0.06, "optB88-vdW": 0.11, "RPBE": 0.06}, {"member": "HfSi(210)", "rev-vdW-DF2": -0.39, "r²SCAN+rVV10": -0.34, "optB88-vdW": -0.4, "RPBE": -0.31}, {"member": "Mo₃Si(110)", "rev-vdW-DF2": 0.18, "r²SCAN+rVV10": 0.15, "optB88-vdW": 0.2, "RPBE": 0.14}, {"member": "Mo₅Si₃(110)", "rev-vdW-DF2": -0.87, "r²SCAN+rVV10": -0.92, "optB88-vdW": -0.88, "RPBE": -0.84}, {"member": "NbSi₂(10-12)", "rev-vdW-DF2": -0.32, "optB88-vdW": -0.26, "RPBE": -0.25}, {"member": "ScSi(010)", "rev-vdW-DF2": -1.27, "r²SCAN+rVV10": -1.32, "optB88-vdW": -1.3, "RPBE": -1.23}, {"member": "TaSi₂(10-12)", "rev-vdW-DF2": -0.2, "r²SCAN+rVV10": -0.27, "optB88-vdW": -0.2, "RPBE": -0.14}, {"member": "TiSi(210)", "rev-vdW-DF2": -0.18, "r²SCAN+rVV10": -0.09, "optB88-vdW": -0.19, "RPBE": -0.09}, {"member": "ZrSi₂(021)", "rev-vdW-DF2": -0.72, "r²SCAN+rVV10": -0.77, "optB88-vdW": -0.63, "RPBE": -0.68}, {"member": "hexagonal MoSi₂(10-11)", "note": "SiBr2Cl* moves an atom of the slab by 1.11 Å, so it doesn't simply lie on the face as that was cut.", "rev-vdW-DF2": -0.85, "r²SCAN+rVV10": -0.88, "optB88-vdW": -0.82, "RPBE": -0.79}, {"member": "tetragonal MoSi₂(110)", "rev-vdW-DF2": -0.28, "r²SCAN+rVV10": -0.22, "optB88-vdW": -0.31, "RPBE": -0.18}, {"member": "tetragonal MoSi₂(112)", "rev-vdW-DF2": -0.38, "r²SCAN+rVV10": -0.41, "optB88-vdW": -0.31, "RPBE": -0.2}, {"member": "tetragonal WSi₂(112)", "rev-vdW-DF2": -0.45, "r²SCAN+rVV10": -0.52, "optB88-vdW": -0.38, "RPBE": -0.26}]}, {"quantity": "the barrier, as the rise from the reactants to the highest of them, the top and the products, in eV", "methods_and_checks": ["Plane-wave PAW DFT. rev-vdW-DF2 made the structures and vibrations, from starts that learned potentials proposed, and r²SCAN+rVV10, optB88-vdW and RPBE are single points on those structures. optB88-vdW is close kin to rev-vdW-DF2, so their agreement shows little, and RPBE has no dispersion, so it binds large fragments too weakly. A star marks what is adsorbed. Each fragment is alone in its cell on a clean face, where a film that grows is crowded and rough. Energies are electronic, with no zero-point energy unless they say so. Against 15 barriers of small molecules on Ru, Rh, Ir and NiAl, derived from measurements (three are those of functionals that match molecular beams, one of them RPBE), the mean absolute error was 0.41 eV (46% of the mean size) in rev-vdW-DF2, 0.50 (55%) in r²SCAN+rVV10, 0.35 (39%) in optB88-vdW and 0.16 (18%) in RPBE. On average rev-vdW-DF2 put the 7 from the gas 0.56 eV (77%) too low, the 5 splittings on the surface 0.29 eV (31%) too low and the 3 recombinations 0.28 eV (22%) too high. In rev-vdW-DF2, 29 differences between them of over 0.2 eV (0.87 on average) were 58% off, and 86% had the right sign. So rev-vdW-DF2 missed our pass mark (0.2 eV and 25%, with differences under 50% off and 85% right in sign). RPBE met it. Trends between faces are barely tested. No measured case had a halogen, a precursor or a large ligand, or was on Mo or a silicide."], "members": [{"member": "C49-TiSi₂(021)", "note": "On a rigid slab the saddle has no imaginary mode, so its lowest one is left out of the rates. ", "rev-vdW-DF2": 0.32, "r²SCAN+rVV10": 0.54, "optB88-vdW": 0.42, "RPBE": 0.61}, {"member": "C54-TiSi₂(111)", "rev-vdW-DF2": 0.21, "r²SCAN+rVV10": 0.24, "optB88-vdW": 0.21, "RPBE": 0.14}, {"member": "C54-TiSi₂(131)", "note": "Further bonds part past its top.", "rev-vdW-DF2": 0.14, "r²SCAN+rVV10": 0.18, "optB88-vdW": 0.1, "RPBE": 0.1}, {"member": "HfSi(210)", "rev-vdW-DF2": 0.16, "r²SCAN+rVV10": 0.21, "optB88-vdW": 0.14, "RPBE": 0.15}, {"member": "Mo₃Si(110)", "rev-vdW-DF2": 0.42, "r²SCAN+rVV10": 0.49, "optB88-vdW": 0.42, "RPBE": 0.44}, {"member": "Mo₅Si₃(110)", "note": "Further bonds part past its top.", "rev-vdW-DF2": 0.2, "r²SCAN+rVV10": 0.41, "optB88-vdW": 0.25, "RPBE": 0.59}, {"member": "NbSi₂(10-12)", "rev-vdW-DF2": 0.19, "r²SCAN+rVV10": 0.23, "optB88-vdW": 0.22, "RPBE": 0.27}, {"member": "ScSi(010)", "rev-vdW-DF2": 0.1, "r²SCAN+rVV10": 0.12, "optB88-vdW": 0.1, "RPBE": 0.1}, {"member": "TaSi₂(10-12)", "rev-vdW-DF2": 0.15, "r²SCAN+rVV10": 0.11, "optB88-vdW": 0.15, "RPBE": 0.04}, {"member": "TiSi(210)", "rev-vdW-DF2": 0.18, "r²SCAN+rVV10": 0.23, "optB88-vdW": 0.17, "RPBE": 0.18}, {"member": "ZrSi₂(021)", "note": "On a rigid slab the saddle has no imaginary mode, so its lowest one is left out of the rates. The top moves an atom of the slab by 1.1 Å, so it doesn't simply lie on the face as that was cut.", "r²SCAN+rVV10": 0.59, "optB88-vdW": 0.55, "RPBE": 0.74}, {"member": "hexagonal MoSi₂(10-11)", "note": "SiBr2Cl* moves an atom of the slab by 1.11 Å, so it doesn't simply lie on the face as that was cut. The top moves an atom of the slab by 0.86 Å, so it doesn't simply lie on the face as that was cut.", "rev-vdW-DF2": 0.32, "r²SCAN+rVV10": 0.4, "optB88-vdW": 0.33, "RPBE": 0.31}, {"member": "tetragonal MoSi₂(110)", "note": "On a rigid slab the saddle has no imaginary mode, so its lowest one is left out of the rates.", "rev-vdW-DF2": 0.3, "r²SCAN+rVV10": 0.34, "optB88-vdW": 0.28, "RPBE": 0.28}, {"member": "tetragonal MoSi₂(112)", "note": "On a rigid slab the saddle has no imaginary mode, so its lowest one is left out of the rates.", "rev-vdW-DF2": 0.19, "r²SCAN+rVV10": 0.28, "optB88-vdW": 0.32, "RPBE": 0.54}, {"member": "tetragonal WSi₂(112)", "rev-vdW-DF2": 0.19, "r²SCAN+rVV10": 0.23, "optB88-vdW": 0.32, "RPBE": 0.55}]}]}